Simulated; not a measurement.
{"formula": "Cs3V4O8(TeO3)2Cl", "space_group": "Pnnm", "property": "magnetic ordering temperature, exchange couplings and magnons", "method": {"name": "r²SCAN+U (U = 1 eV on V) fit to collinear orders' energies, with a classical Monte Carlo", "program": "The DFT code and UppASD 6.0.2", "known_error": "On oxides and fluorides with a U it was mostly too low, and came within a quarter of the measured ordering temperature for 7 of 9 in our first test but only 1 of 11 in a second, where it gave 0.1 to 2 times the measured one, and it was far too high for a ferromagnetic iodide."}, "notes": ["The couplings are from the energies of collinear orders, with the relaxed crystal held. 14 runs were made, in cells of up to 96 atoms. The k-meshes have 8 to 18 points.", "The Curie–Weiss temperature is much rougher than an ordering temperature, and can have the wrong sign where couplings compete.", "A coupling's neighbours are the number of such pairs that an atom of its first site has, on average.", "With the same couplings, quantum spins S would have mean-field and Curie–Weiss temperatures (S + 1)/S times as large as these classical ones.", "With a U the couplings and magnons may still be too strong. Classical spins order too low, which can hide that in the temperature.", "An element's sites are numbered as they come in the structure.", "The values leave out spin–orbit coupling.", "The remaining notes are on the crystal's structure and ground state.", "r²SCAN+U can choose the wrong magnetic order, or give one to a crystal that really has none.", "A U can give moments to a compound with one d electron that really has none, as it does the metal SrVO₃, and VO₂, whose ions really pair."], "caution": "Some of these results are doubtful; see the notes after them.", "structure": {"cell": {"a": 6.825, "b": 24.385, "c": 5.47}, "sites": [["Cs", "2a", 0, 0, 0], ["Cs", "4g", 0.1762, 0.2293, 0], ["V", "4g", 0.3506, 0.8615, 0], ["V", "4g", 0.4538, 0.3833, 0], ["Te", "4g", 0.0553, 0.5843, 0], ["Cl", "2d", 0, 0.5, 0.5], ["O", "4g", 0.2818, 0.7985, 0], ["O", "4g", 0.3344, 0.5709, 0], ["O", "4g", 0.5163, 0.3195, 0], ["O", "8h", 0.0628, 0.6348, 0.2567], ["O", "8h", 0.1879, 0.8975, 0.2475]], "relaxed_in": "r²SCAN+U (U = 1 eV on V)", "starting_structure": "a measured one from the Crystallography Open Database"}, "values": {"neel_temperature_K": null, "mean_field_temperature_K": 16, "curie_weiss_temperature_K": -16, "model_keeps_the_order": true, "magnon_bandwidth_meV": 8.3, "fastest_magnon_speed_km_per_s": 6.7, "mean_spins_with_what_they_induce_μB": {"V1": 1.0}, "chief_couplings": [{"pair": "V1–V1", "distance_Å": 5.47, "neighbours": 2, "spins": "opposed", "J_meV": -2.02}, {"pair": "V1–V1", "distance_Å": 6.83, "neighbours": 2, "spins": "parallel", "J_meV": 0.02}, {"pair": "V1–V1", "distance_Å": 7.06, "neighbours": 1, "spins": "opposed", "J_meV": -0.07}, {"pair": "V1–V1", "distance_Å": 8.28, "neighbours": 1, "spins": "opposed", "J_meV": 0.01}, {"pair": "V1–V1", "distance_Å": 8.93, "neighbours": 2, "spins": "parallel", "J_meV": -0.02}]}, "ground_state": {"method": "r²SCAN+U", "program": "dft", "energy_above_hull_meV_per_atom": 0, "magnetic_order": "antiferromagnetic"}, "notes_on_the_results": {"notes": ["They are fitted to E = −Σ J e·e over pairs of unit vectors, so a positive J favours parallel spins. There are 7 couplings, out to 8.9 Å, which take in those of longer bonds. Of the couplings, 2 are too small to tell from none, and taken as none. The fit misses the energies by 0.00 meV per spin, where those energies span 4.2 meV per spin.", "All of one atom's couplings add up to: V1 +4.11 meV. In such a sum each counts as positive where it favours this order. In the model, parallel spins lie 4.1 meV per spin above this order, with the structure held.", "In the model this order is stable against every small turn, so no spiral, canting or other order lies lower.", "In a classical Monte Carlo (UppASD) it orders at 2.1 K, against 16 K in mean field. Its couplings of over a twentieth of the strongest join the spins only into chains. The Monte Carlo's figure then rests on what little holds the order together, and on the shape of the sample that was simulated, so it isn't given as a value. Whether and where the real crystal orders would also depend on quantum fluctuations and on the anisotropy, which is left out.", "The magnons are from linear spin-wave theory without anisotropy. The long waves' speed in the slowest direction couldn't be settled."]}, "run_times": {"this_property": ["r²SCAN+U single point, 14 runs (spin-polarised): from 20 s (48 atoms, 18 k-points) to 83 s (96 atoms, 9 k-points) on 16 vCPUs, summing to 12 min.", "UppASD, classical Heisenberg Monte Carlo temperature scan with the model's ground state and spin waves (8 spins and 32 couplings per cell, supercells of some thousands of spins): 25 s on 16 vCPUs (AMD EPYC).", "Together these used 3.2 vCPU-hours."]}}